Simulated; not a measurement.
{"formula": "Ba6ZnIn5", "space_group": "Cmmm", "property": "orbital make-up of the electronic states", "method": {"name": "r²SCAN, with Löwdin's projections of the states", "program": "our DFT code", "known_error": "In our tests on 61 crystals, our DFT code and VASP agreed within 0.05 eV on a centre and 1 point on a share nine times in ten, but another choice of orbitals often changes a share by 10 to 60% of itself, and typically moves a centre by 0.1 eV, or by 0.3 for an early metal's d and 0.7 for a metal's p."}, "notes": ["Our DFT code projects the states on free atoms' orbitals, made orthogonal by Löwdin's method, and our own script averages over energy, so counts and shares are approximate.", "A shell's centre is the mean energy of the middle 80% of its filled states, over all its element's atoms, and its marks are the means around their 10% and 90% points. Its count includes its share of the bonds, so a formally empty shell has one too.", "In our tests against measurement (in arXiv:1505.05245 and arXiv:2007.11150), r²SCAN put the d states of Zn and Cd 1.6 to 3.2 eV too high.", "Energies are from the Fermi level, and states are counted down to −17 eV. A shell may have gaps between its marks, so its centre is a mean and needn't be a level. Weight in a distant band can pull a mark far out, and the centre too.", "Densities of states are of both spins, and are converged to about 5%, except beside narrow peaks and in dips. Those at the Fermi level are averaged over about 0.1 eV, so beside a steep edge they take in its tail.", "The rest of the states lies in shells that aren't named, such as most elements' outer s, or in no orbital, as between the atoms. Most metals' empty p shells aren't projected on, so their neighbours' counts and shares take in part of that weight.", "The empty d shell of Ba is projected on for the shares, and not for the counts.", "The d shell of Ba is wide enough to take in part of the neighbours' states, so its weight at the Fermi level can be too high.", "These states are calculated without spin–orbit coupling, which would split Ba 5p and In 5p."], "values": {"filled_shells": {"Ba 5p": {"electrons_per_atom": 6.0, "centre_eV": -14.07, "lower_mark_eV": -14.4, "upper_mark_eV": -13.8}, "Zn 3d": {"electrons_per_atom": 10.0, "centre_eV": -7.29, "lower_mark_eV": -7.3, "upper_mark_eV": -7.3}, "In 5s": {"electrons_per_atom": 1.7, "centre_eV": -4.99, "lower_mark_eV": -5.7, "upper_mark_eV": -3.7}, "In 5p": {"electrons_per_atom": 2.7, "centre_eV": -0.96, "lower_mark_eV": -4.6, "upper_mark_eV": -0.2}}, "states_at_the_fermi_level_per_eV_per_atom": 0.79, "mean_states_per_eV_per_atom_in_ranges_from_the_fermi_level": {"−1.5 to 0 eV": 0.85, "−0.3 to 0 eV": 0.75, "0 to 0.3 eV": 0.71, "0 to 1.5 eV": 0.66}, "shares_at_the_fermi_level_percent": {"In 5p": 50, "Ba 5d": 38, "In 5s": 3, "the rest": 9}, "states_at_the_fermi_level_per_eV_per_atom_of_its_element": {"Ba 5d": 0.6, "Zn 3d": 0.004, "In 5s": 0.047, "In 5p": 0.96}}, "structure": {"cell": {"a": 5.979, "b": 17.969, "c": 8.511}, "sites": [["Ba", "4k", 0, 0, 0.2444], ["Ba", "8n", 0, 0.3364, 0.2487], ["Zn", "2b", 0.5, 0, 0], ["In", "2c", 0.5, 0, 0.5], ["In", "4i", 0, 0.1723, 0], ["In", "4j", 0, 0.1676, 0.5]], "relaxed_in": "r²SCAN", "starting_structure": "a calculated one from the Alexandria database"}, "ground_state": {"method": "r²SCAN", "program": "our DFT code", "energy_above_hull_meV_per_atom": 59, "magnetic_order": "none"}, "notes_on_the_results": {"notes": ["Within 1.5 eV of the Fermi level the density of states, per eV and atom and averaged over about 0.1 eV, is highest (1.24) at −1.00 eV. It stays above half of that from −1.43 to +0.93 eV. Within 1.5 eV of the Fermi level it is lowest (0.48) at the lower end of that range."]}, "run_times": {"this_property": ["Our DFT code, r²SCAN single point with density of states, 2 runs (12 atoms, 144 k-points, 1,152-point k-mesh for the density of states): 77 to 81 s each on 16 vCPUs (AMD EPYC).", "Of these, the runs added for the analysis of the shells (methods run: r²SCAN) used 21 vCPU-minutes.", "Of these, the runs added for the analysis of the Fermi level (methods run: r²SCAN) used 22 vCPU-minutes.", "A calculation may also rest on runs that weren't added for it."]}}